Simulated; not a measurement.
{"formula": "FeNi2Ir", "space_group": "Pmmn", "property": "plasma frequency and Fermi velocity", "method": {"name": "r²SCAN", "program": "The DFT code and BoltzTraP2 26.3.1", "known_error": "In our tests on 28 metals, its plasma frequencies missed the measured ones by 13% in the median and were mostly too high, most of all in the magnets Fe and FeSn, at 1.7 and 2.6 times the measured."}, "notes": ["BoltzTraP2 interpolated the bands from 888 irreducible k-points. The sums over the Fermi surface are at 300 K, without spin–orbit coupling. The plasma frequency is Drude's, unscreened. All electrons are taken to have one mean free path λ, which isn't calculated. Correlations that make electrons heavier are left out.", "These are the figures of the magnetic order that is given, and can change much with that order.", "The remaining notes are on the crystal's structure and ground state.", "r²SCAN puts the magnetic metals Cr, Fe and Co too low in energy beside many of their compounds, so one that has been made can seem unstable, most of all where that element is among its competing phases.", "The magnetic orders were compared without spin–orbit coupling, which is strong on Ir, and can change which is lowest.", "r²SCAN can give a metal moments that are too large, or that the real one lacks, and can choose the wrong order."], "values": {"plasma_frequency_eV": 4.24, "rms_fermi_velocity_1e5_m_per_s": 4.69, "resistivity_times_mean_free_path_1e-16_ohm_m2": 14.2, "lowest_plasma_frequency_eV": 4.16, "highest_plasma_frequency_eV": 4.3, "resistivity_times_mean_free_path_along_best_axis_1e-16_ohm_m2": 12.7, "resistivity_times_mean_free_path_along_worst_axis_1e-16_ohm_m2": 15.9, "spin_polarisation_of_current_percent": 56}, "structure": {"origin_choice": 2, "cell": {"a": 4.163, "b": 5.13, "c": 4.48}, "sites": [["Fe", "2a", 0.25, 0.25, 0.1696], ["Ni", "4e", 0.25, 0.0016, 0.6603], ["Ir", "2b", 0.25, 0.75, 0.1684]], "relaxed_in": "r²SCAN", "starting_structure": "a calculated one from the Alexandria database"}, "ground_state": {"method": "r²SCAN", "program": "dft", "energy_above_hull_meV_per_atom": 25, "magnetic_order": "ferromagnetic"}, "notes_on_the_results": {"notes": ["The plasma frequency is 4.30 eV along a, 4.26 along c and 4.16 along b, with a root mean square of 4.24.", "The resistivity times λ is 12.7 × 10⁻¹⁶ Ω m² along c, 14.3 along a and 15.9 along b, with a harmonic mean of 14.2.", "The mean plasma frequency is 3.75 eV for the majority spin and 1.98 eV for the minority spin, which add in squares. In these sums the two spins have 0.21 and 0.17 states per eV and atom, with root-mean-square velocities of 5.55 and 3.30 × 10⁵ m/s. With one relaxation time, the current's spin polarisation is 56%, in favour of the majority spin."]}, "run_times": {"this_property": ["r²SCAN single point with band energies, 6 runs (8 atoms, 896 k-points, spin-polarised): from 16 s (bands at 144 k-points) to 26 s (bands at 320 k-points) on 16 vCPUs (AMD EPYC), summing to 2.1 min.", "BoltzTraP2, band interpolation and Boltzmann transport, 3 runs (8 atoms): from 19 s (15 bands, 330 irreducible k-points) to 23 s (16 bands, 888 irreducible k-points) on 4 vCPUs (AMD EPYC), summing to 64 s.", "Together these used 38 vCPU-minutes."]}}